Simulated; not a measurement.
{"formula": "SrHfO3", "space_group": "Pnma", "property": "an insulator's quasiparticle gap, as photoemission measures it", "method": {"name": "G₀W₀, starting from the crystal as relaxed in r²SCAN", "program": "dft", "settings": {"start": "PBE"}, "as_run": ["G₀W₀ from PBE, by the DFT code, on the structure that r²SCAN relaxed in the DFT code, with the screening's full dependence on frequency and without spin–orbit coupling or phonons."], "by_quantity": ["band gap, least direct gap: G₀W₀ from PBE"], "in_general": "One step of many-body perturbation theory corrects a starting functional's band edges for screened exchange and correlation. Excitons, phonons and spin–orbit coupling, which usually lower absorption edges, are left out. Started from r²SCAN it averaged 0.1 eV above 24 simple solids' measured gaps, and started from HSE06 0.3, scattering by 0.2. From r²SCAN, shallow filled d levels left gaps too narrow, by 1.4 eV in CuCl and 0.5 in ZnO, probably partly because our basis is incomplete. The DFT code calculates the quasiparticle levels. Our own scripts extrapolate them in plane waves and k-points, interpolate the corrections onto the crystal's denser bands, and for heavy atoms may estimate spin–orbit coupling from its effect in r²SCAN.", "caveats": ["One step of GW depends on its start. From PBE it usually leaves gaps too narrow, most with shallow filled d levels, or where it more than doubles PBE's gap."]}, "notes": ["G₀W₀ from PBE, by the DFT code, on the structure that r²SCAN relaxed in the DFT code, with the screening's full dependence on frequency and without spin–orbit coupling or phonons."], "caution": "Some of these results are doubtful; see the notes after them.", "values": {"band_gap_by_G₀W₀_from_PBE_in_eV": 6.24, "least_direct_gap_by_G₀W₀_from_PBE_in_eV": 6.28, "excess_of_the_least_direct_gap_over_the_band_gap_by_G₀W₀_from_PBE_in_eV": 0.04}, "structure": {"cell": {"a": 5.798, "b": 8.164, "c": 5.768}, "sites": [["Sr", "4c", 0.0264, 0.25, 0.4943], ["Hf", "4a", 0, 0, 0], ["O", "4c", 0.4849, 0.25, 0.5694], ["O", "8d", 0.2176, 0.5365, 0.7175]], "relaxed_in": "r²SCAN", "starting_structure": "a calculated one from the Materials Project"}, "notes_on_the_results": {"notes": ["Band gap by G₀W₀: 6.24 eV, indirect, from the zone-boundary point k = (0.5, 0, 0.5) to Γ. The least direct gap is 6.28 eV, at Γ. Other k-points, in another valley or along a flat band, lie so near an edge in energy that whether the gap is direct is too close to tell. Taken at face value, the valence band is 0.04 eV lower at Γ than at the zone-boundary point k = (0.5, 0, 0.5). In r²SCAN the valence-band top is at Γ, where G₀W₀'s band is too near its own top to tell which is higher. Here k is in the reciprocal axes of the conventional cell.", "In PBE, G₀W₀'s two edge states lie 4.27 eV apart. With bare exact exchange in place of PBE's exchange and correlation they would lie 14.7 eV apart, so screening takes back 8.5 eV. The quasiparticles' weights Z are 0.76 at the top and 0.82 at the bottom.", "Convergence: 27 k-points, with the screening and the empty bands cut off at 100 eV, give an unconverged 5.82 eV. Extrapolating the mesh, from 8 and 27 points, changes that by +0.01 eV. Extrapolating the basis, by runs with harder PAW files and cutoffs of up to 260 eV on a coarser mesh, and by a remainder that is fitted to higher cutoffs in small cells, changes it by +0.41 eV. An edge lies between the mesh's points, where the correction is interpolated. The numerical error is about ±0.09 eV, mostly from the basis.", "Spin–orbit coupling narrows r²SCAN's gap by 0.11 eV."], "on_the_method": {"caveats": ["An edge lies between the mesh's points, where the correction is interpolated. The numerical error is about ±0.09 eV, mostly from the basis."], "uncertainty_of_the_calculation": {"band gap": "0.09 eV"}}}, "run_times": {"this_calculation": ["G₀W₀@PBE quasiparticle energies with their ground state, 4 runs (20 atoms): from 62 s (2 k-points, 728 bands, 100 eV screening cutoff) to 4.6 min (2 k-points, 1,422 bands, 165 eV screening cutoff) on 4 vCPUs (AMD EPYC), summing to 12 min.", "G₀W₀@PBE quasiparticle energies with their ground state, 2 runs (20 atoms): 5.0 min (2 k-points, 2,707 bands, 260 eV screening cutoff) and 5.5 min (3×3×3 k-mesh, 728 bands, 100 eV screening cutoff) on 16 vCPUs (AMD EPYC).", "r²SCAN single point with band energies (20 atoms, 36 k-points, bands at 8 k-points): 27 s on 4 vCPUs (AMD EPYC 7R43).", "r²SCAN+SOC single point with band energies (20 atoms, 36 k-points, with a search for the band edges over many further k-points): 23 s on 16 vCPUs (AMD EPYC).", "Together these used 3.7 vCPU-hours."]}}